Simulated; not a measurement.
{"material": "ScCu₂Ga on Ge(110)", "family": "metallic compounds on silicon and germanium", "design": {"semiconductor": "Ge", "face": "(110)", "contact": "ScCu2Ga"}, "name": "ScCu₂Ga on Ge(110)", "semiconductor": "Ge", "semiconductor_face": "(110)", "contact": "ScCu2Ga", "contact_structure": "relaxed from COD 1524876", "contact_space_group": "Fm-3m", "spin": "none, so any magnetic order is left out", "terminating_element": null, "segregated_element": null, "method": "Periodic cells of alternating semiconductor and contact, each with two interfaces and its own orientation of the contact, which takes the strain. The learned potential PET-MAD chose each cell's endings and arrangement. Our DFT code then relaxed all but the semiconductor's middle in r²SCAN (PAW, 480 eV). A barrier joins r²SCAN's Fermi level to the bulk's HSE06 band edges through the electrostatic potential in that middle, with spin–orbit coupling in the valence edge. It and the interface energy are means of the cell's two interfaces. The interface energy is against the bulk semiconductor and the strained contact, whose strain energy is the learned potential's, at the chemical potentials given, which are in the middle of any range that is left free, and against the pure element for any added atoms. That with no reservoir has each cell at the potentials that favour it least, of those that the two crystals allow. A relaxation has settled once its forces are under 0.12 eV/Å and the next step promises under 0.03 eV, or once they are under 0.35 eV/Å and two steps have gained under 0.03 eV.", "check_against_measurements": {"summary": "This method failed its comparison with measurements on such contacts. Against published barriers of 12 compound contacts on Si and Ge, half of them sputtered nitrides and most with one reading, it was 0.30 eV off (root mean square). The difference between two contacts was 0.36 eV off, which is worse than the 0.26 eV of predicting none, and had the right sign in only 7 of 18 pairs that differ by 0.2 eV or more. Three of the nitrides, including the worst miss, had an amorphous layer at the interface, which the calculation lacks, but it fails without them too. SiGe and interface energies are unchecked. So these values are this method's, and aren't known to be a real contact's.", "properties": {}}, "known_limit": "In the comparison with measurements, six of the seven contacts on Ge whose electron barriers were calculated under 0.35 eV measure 0.49 to 0.60 eV. So a low calculated electron barrier on Ge, or a high one for holes, is probably not a real contact's.", "notes": ["every interface is clean and at 0 K; the search lets the outer 3 to 4 Å of each crystal mix, which for a reactive metal can take up most or all of the contact, as that may be only 11 Å thick", "the search is short and can miss the lowest arrangement, and the barriers have no image lowering or band bending", "the k-mesh is shifted to leave out the zone's centre, so states at a band's very edge aren't sampled; a negative barrier means that the Fermi level lies in the band, and its size is rough", "VASP supplied the band edges' small steps from the k-mesh to the true extrema, and the spin–orbit shift"], "caution": "Some of these results are doubtful; see the notes after them.", "electron_barrier_eV": 0.49, "hole_barrier_eV": 0.16, "hse06_band_gap_eV": 0.65, "interface_energy_J_per_m2": 0.15, "interface_energy_with_no_reservoir_J_per_m2": 0.81, "values_are": "means over the cells", "cells_without_a_result": 0, "barrier_standard_error_eV": 0.11, "barrier_standard_error_is": "from the difference between a cell's two interfaces", "chemical_potentials_against_the_elements_eV": {"Ge": 0.0, "Sc": -0.55, "Cu": -0.27, "Ga": -0.55}, "cells": [{"contact_face": "(100)", "contact_strains_percent": [3.5, -2.4], "area_angstrom2": 113.9, "formula": "Cu48Ga30Ge140Sc34", "electron_barrier_eV": 0.53, "hole_barrier_eV": 0.12, "interface_energy_J_per_m2": 0.25, "rough_electron_barriers_at_the_semiconductors_upper_and_lower_faces_from_the_field_in_its_middle_eV": [0.73, 0.33], "k_mesh": [4, 2, 1], "largest_force_eV_per_angstrom": 0.085, "relaxation_settled": true, "thickest_mixed_layer_angstrom": 0.9, "contact_atoms": 112, "contact_atoms_over_3.6_angstrom_from_the_semiconductors": 82, "structure_from_the_learned_potential": {"lattice_angstrom": [[-8.027, 5.676, 0.0], [-4.013, -11.351, 0.0], [-0.627, -1.357, 43.287]], "species": ["Sc", "Ga", "Ga", "Ga", "Ga", "Sc", "Ga", "Sc", "Sc", "Sc", "Sc", "Ga", "Cu", "Cu", "Cu", "Cu", "Cu", "Cu", "Cu", "Cu", "Cu", "Cu", "Cu", "Cu", "Ga", "Ga", "Ga", "Ga", "Ga", "Sc", "Ga", "Sc", "Sc", "Sc", "Sc", "Sc", "Ge", "Sc", "Ge", "Ge", "Ge", "Ge", "Ge", "Ge", "Sc", "Ge", "Ge", "Ge", "Ge", "Ge", "Ge", "Ge", "Ge", "Ge", "Ge", "Ge", "Ge", "Ge", "Ge", "Ge", "Ge", "Ge", "Ge", "Ge", "Ge", "Ge", "Ge", "Ge", "Ge", "Ge", "Ge", "Ge", "Ge", "Ge", "Ge", "Ge", "Ge", "Ge", "Ge", "Ge", "Ge", "Ge", "Ge", "Ge", "Ge", "Ge", "Ge", "Ge", "Ge", "Ge", "Ge", "Ge", "Ge", "Ge", "Ge", "Ge", "Ge", "Ge", "Ge", "Ge", "Ge", "Ge", "Ge", "Ge", "Ge", "Ge", "Ge", "Ge", "Ge", "Ge", "Ge", "Ge", "Ge", "Ge", "Ge", "Ge", "Ge", "Ge", "Ge", "Ge", "Ge", "Ge", "Ge", "Ge", "Ge", "Ge", "Ge", "Ge", "Ge", "Ge", "Ge", "Ge", "Ge", "Ge", "Ge", "Ge", "Ge", "Ge", "Ge", "Ge", "Ge", "Ge", "Ge", "Ge", "Ge", "Ge", "Ge", "Ge", "Ge", "Ge", "Ge", "Ge", "Ge", "Ge", "Ge", "Ge", "Ge", "Ge", "Ge", "Ge", "Ge", "Ge", "Ge", "Ge", "Ge", "Ge", "Ge", "Ge", "Ge", "Ge", "Ge", "Ge", "Sc", "Ge", "Ge", "Ge", "Sc", "Ge", "Ge", "Ge", "Sc", "Sc", "Sc", "Sc", "Sc", "Ga", "Ga", "Ga", "Ga", "Ga", "Ga", "Sc", "Cu", "Cu", "Cu", "Cu", "Cu", "Cu", "Cu", "Cu", "Cu", "Cu", "Cu", "Cu", "Sc", "Sc", "Sc", "Sc", "Ga", "Sc", "Ga", "Ga", "Sc", "Ga", "Ga", "Ga", "Cu", "Cu", "Cu", "Cu", "Cu", "Cu", "Cu", "Cu", "Cu", "Cu", "Cu", "Cu", "Sc", "Sc", "Sc", "Sc", "Sc", "Sc", "Ga", "Ga", "Ga", "Ga", "Ga", "Ga", "Cu", "Cu", "Cu", "Cu", "Cu", "Cu", "Cu", "Cu", "Cu", "Cu", "Cu", "Cu"], "cartesian_positions_angstrom": [[-2.559, -5.475, -17.776], [-3.698, -8.337, -17.663], [-1.637, -2.56, -17.688], [-3.594, 1.202, -17.69], [-7.634, -0.761, -17.657], [-6.528, 2.077, -17.64], [-5.618, -4.519, -17.648], [-4.665, -1.605, -17.65], [-8.65, -3.604, -17.624], [-0.648, 0.215, -17.604], [-6.677, -7.309, -17.597], [-9.637, -6.392, -17.558], [-8.615, 1.262, -16.255], [-4.533, -6.438, -16.261], [-3.566, -3.537, -16.257], [-7.633, 3.94, -16.109], [-6.62, -2.745, -16.085], [-9.864, -1.815, -16.093], [-2.675, -0.58, -16.041], [-4.575, 2.98, -16.001], [-10.751, -4.466, -16.037], [-5.744, -9.271, -15.988], [-5.34, 0.348, -15.944], [-7.539, -5.311, -15.871], [-2.522, -5.435, -14.955], [-4.619, -1.674, -14.767], [-6.616, 2.06, -14.732], [-6.678, -7.24, -14.699], [-8.805, -3.569, -14.7], [-7.671, -0.695, -14.703], [-0.588, 0.131, -14.633], [-1.702, -2.661, -14.54], [-5.247, -4.561, -14.466], [-9.728, -6.428, -14.393], [-3.815, -8.212, -14.265], [-3.557, 1.168, -14.115], [-5.089, -6.426, -12.439], [-7.537, -4.729, -12.392], [-9.826, -2.97, -12.332], [-6.254, 2.711, -12.314], [-8.096, 4.436, -12.287], [-5.979, -8.77, -12.248], [-8.099, -7.415, -12.244], [-5.765, -2.73, -12.243], [-2.285, -5.786, -12.288], [-3.81, -1.251, -12.226], [-7.88, -1.389, -12.072], [-1.965, -2.903, -11.93], [-9.98, -4.307, -10.179], [-6.072, 1.434, -10.158], [-0.002, 0.017, -10.143], [-3.989, 0.082, -10.124], [-5.979, -9.871, -10.044], [-4.065, -5.71, -10.08], [-5.991, -4.198, -10.029], [-8.014, -5.848, -10.007], [-8.022, -0.048, -9.991], [-1.995, -4.234, -9.872], [-10.02, -2.893, -8.099], [-4.049, -1.357, -8.084], [-8.002, 4.301, -8.086], [-6.042, 2.806, -8.08], [-3.981, -7.1, -8.044], [-5.979, -8.515, -8.012], [-6.029, -2.825, -8.015], [-8.039, -1.446, -7.99], [-8.023, -7.165, -7.976], [-2.016, -2.75, -7.954], [-6.02, -4.257, -6.02], [-6.02, 1.419, -6.02], [-2.007, -4.257, -6.02], [-2.007, 1.419, -6.02], [-10.033, -4.257, -6.02], [-4.013, 0.0, -6.02], [-8.027, -5.676, -6.02], [0.0, 0.0, -6.02], [-4.013, -5.676, -6.02], [-8.027, 0.0, -6.02], [-4.013, -1.419, -4.013], [-8.027, -7.095, -4.013], [-8.027, 4.257, -4.013], [-4.013, -7.095, -4.013], [-8.027, -1.419, -4.013], [-6.02, -8.514, -4.013], [-6.02, -2.838, -4.013], [-10.033, -2.838, -4.013], [-2.007, -2.838, -4.013], [-6.02, 2.838, -4.013], [-2.007, 1.419, -2.007], [-6.02, -4.257, -2.007], [-10.033, -4.257, -2.007], [-2.007, -4.257, -2.007], [-6.02, 1.419, -2.007], [-4.013, -5.676, -2.007], [-4.013, 0.0, -2.007], [-8.027, 0.0, -2.007], [0.0, 0.0, -2.007], [-8.027, -5.676, -2.007], [-4.013, -7.095, 0.0], [-4.013, -1.419, 0.0], [-8.027, -1.419, 0.0], [-8.027, 4.257, 0.0], [-8.027, -7.095, 0.0], [-2.007, -2.838, 0.0], [-6.02, -8.514, 0.0], [-6.02, 2.838, 0.0], [-10.033, -2.838, 0.0], [-6.02, -2.838, 0.0], [-2.007, -4.257, 2.007], [-2.007, 1.419, 2.007], [-6.02, 1.419, 2.007], [-10.033, -4.257, 2.007], [-6.02, -4.257, 2.007], [0.0, 0.0, 2.007], [-4.013, -5.676, 2.007], [-8.027, -5.676, 2.007], [-8.027, 0.0, 2.007], [-4.013, 0.0, 2.007], [-8.027, 4.257, 4.013], [-4.013, -7.095, 4.013], [-8.027, -7.095, 4.013], [-8.027, -1.419, 4.013], [-4.013, -1.419, 4.013], [-10.033, -2.838, 4.013], [-2.007, -2.838, 4.013], [-6.02, -2.838, 4.013], [-6.02, 2.838, 4.013], [-6.02, -8.514, 4.013], [-10.033, -4.257, 6.02], [-2.007, -4.257, 6.02], [-6.02, -4.257, 6.02], [-6.02, 1.419, 6.02], [-2.007, 1.419, 6.02], [-8.027, 0.0, 6.02], [0.0, 0.0, 6.02], [-4.013, 0.0, 6.02], [-8.027, -5.676, 6.02], [-4.013, -5.676, 6.02], [-8.029, -1.434, 8.012], [-4.0, -1.427, 8.025], [-4.011, -7.096, 8.031], [-6.021, 2.854, 8.024], [-6.032, -8.495, 8.022], [-6.011, -2.849, 8.042], [-8.049, 4.266, 8.049], [-10.037, -2.856, 8.037], [-8.027, -7.066, 8.053], [-2.009, -2.871, 8.068], [-8.026, 0.026, 9.976], [-6.0, 1.405, 10.007], [-5.983, -4.322, 10.038], [-3.988, -0.022, 10.032], [-0.084, 0.06, 10.034], [-3.963, -5.712, 10.065], [-10.058, -4.281, 10.052], [-6.081, -9.85, 10.057], [-8.047, -5.713, 10.133], [-1.995, -4.221, 10.151], [-7.973, -1.506, 11.884], [-6.137, 2.894, 11.952], [-5.87, -2.827, 11.992], [-8.158, 4.29, 12.01], [-10.066, -2.832, 12.029], [-4.112, -7.154, 12.061], [-3.815, -1.295, 12.144], [-8.049, -7.136, 12.188], [-6.096, -8.664, 12.247], [-1.998, -2.998, 12.364], [-7.099, 1.856, 14.011], [-8.211, -0.458, 14.055], [-4.089, -5.768, 14.143], [-6.009, -4.115, 14.162], [-2.4, 0.726, 14.236], [-8.124, -5.598, 14.197], [-9.985, -4.035, 14.176], [-7.756, 5.359, 14.226], [-5.582, -1.056, 14.264], [-5.334, -7.957, 15.072], [-3.141, -2.076, 15.076], [-4.917, 1.469, 15.188], [-1.772, -4.349, 15.12], [-6.262, 3.753, 16.063], [-8.404, -2.13, 16.247], [-3.768, -9.782, 16.213], [-6.39, -5.814, 16.387], [-3.19, -6.848, 16.472], [-1.136, -1.083, 16.462], [-5.275, -3.039, 16.506], [-7.095, 0.611, 16.607], [-7.271, -8.647, 16.65], [-9.109, -4.954, 16.773], [-4.037, -0.378, 17.023], [-2.724, -2.917, 17.472], [-8.194, 2.619, 17.744], [-9.462, 0.26, 17.692], [-4.139, -4.926, 17.75], [-1.836, 0.978, 17.733], [-5.108, -7.815, 17.875], [-6.432, -1.318, 17.942], [-5.364, 1.912, 17.964], [-8.356, -6.945, 18.102], [-10.208, -3.011, 18.082], [-7.215, -3.859, 18.11], [-11.21, -5.944, 18.093], [-1.429, -1.148, 19.375], [-4.987, -2.965, 19.422], [-7.272, 0.733, 19.499], [-3.213, -6.713, 19.482], [-6.216, -5.895, 19.465], [-7.163, -8.833, 19.534], [-8.311, -2.024, 19.518], [-4.198, -9.638, 19.515], [-9.218, -4.927, 19.639], [-6.334, 3.573, 19.552], [-2.192, -3.958, 19.659], [-4.338, -0.142, 19.731], [-5.297, 1.782, 21.057], [-3.198, -2.022, 21.182], [-9.227, -0.206, 21.06], [-7.053, -3.865, 20.874], [-5.186, -7.727, 21.004], [-11.431, -5.934, 20.919], [-4.279, -4.912, 21.092], [-10.311, -2.97, 21.028], [-8.263, -6.94, 21.025], [-2.2, 0.671, 21.178], [-8.262, 2.7, 21.057], [-6.287, -1.199, 21.086], [-8.286, -2.153, 22.571], [-6.29, -5.86, 22.53], [-4.215, -9.657, 22.57], [-6.288, 3.654, 22.617], [-4.304, -0.137, 22.619], [-2.23, -4.0, 22.602], [-7.232, -8.703, 22.585], [-1.207, -1.154, 22.642], [-7.257, 0.783, 22.582], [-5.248, -3.024, 22.584], [-3.25, -6.806, 22.589], [-9.267, -4.95, 22.549], [-6.313, -1.163, 24.025], [-4.305, -4.891, 24.092], [-10.254, -3.113, 24.084], [-8.244, -6.808, 24.068], [-2.236, 0.782, 24.082], [-8.251, 2.633, 24.154], [-5.305, -7.774, 24.149], [-11.308, -5.86, 24.217], [-5.247, 1.789, 24.154], [-3.252, -2.064, 24.103], [-9.16, -0.17, 24.138], [-7.269, -4.019, 24.161]]}, "structure_relaxed_in_r2scan": {"lattice_angstrom": [[-8.027, 5.676, 0.0], [-4.013, -11.351, 0.0], [-0.618, -1.352, 43.256]], "species": ["Sc", "Ga", "Ga", "Ga", "Ga", "Sc", "Ga", "Sc", "Sc", "Sc", "Sc", "Ga", "Cu", "Cu", "Cu", "Cu", "Cu", "Cu", "Cu", "Cu", "Cu", "Cu", "Cu", "Cu", "Ga", "Ga", "Ga", "Ga", "Ga", "Sc", "Ga", "Sc", "Sc", "Sc", "Sc", "Sc", "Ge", "Sc", "Ge", "Ge", "Ge", "Ge", "Ge", "Ge", "Sc", "Ge", "Ge", "Ge", "Ge", "Ge", "Ge", "Ge", "Ge", "Ge", "Ge", "Ge", "Ge", "Ge", "Ge", "Ge", "Ge", "Ge", "Ge", "Ge", "Ge", "Ge", "Ge", "Ge", "Ge", "Ge", "Ge", "Ge", "Ge", "Ge", "Ge", "Ge", "Ge", "Ge", "Ge", "Ge", "Ge", "Ge", "Ge", "Ge", "Ge", "Ge", "Ge", "Ge", "Ge", "Ge", "Ge", "Ge", "Ge", "Ge", "Ge", "Ge", "Ge", "Ge", "Ge", "Ge", "Ge", "Ge", "Ge", "Ge", "Ge", "Ge", "Ge", "Ge", "Ge", "Ge", "Ge", "Ge", "Ge", "Ge", "Ge", "Ge", "Ge", "Ge", "Ge", "Ge", "Ge", "Ge", "Ge", "Ge", "Ge", "Ge", "Ge", "Ge", "Ge", "Ge", "Ge", "Ge", "Ge", "Ge", "Ge", "Ge", "Ge", "Ge", "Ge", "Ge", "Ge", "Ge", "Ge", "Ge", "Ge", "Ge", "Ge", "Ge", "Ge", "Ge", "Ge", "Ge", "Ge", "Ge", "Ge", "Ge", "Ge", "Ge", "Ge", "Ge", "Ge", "Ge", "Ge", "Ge", "Ge", "Ge", "Ge", "Ge", "Ge", "Ge", "Ge", "Ge", "Sc", "Ge", "Ge", "Ge", "Sc", "Ge", "Ge", "Ge", "Sc", "Sc", "Sc", "Sc", "Sc", "Ga", "Ga", "Ga", "Ga", "Ga", "Ga", "Sc", "Cu", "Cu", "Cu", "Cu", "Cu", "Cu", "Cu", "Cu", "Cu", "Cu", "Cu", "Cu", "Sc", "Sc", "Sc", "Sc", "Ga", "Sc", "Ga", "Ga", "Sc", "Ga", "Ga", "Ga", "Cu", "Cu", "Cu", "Cu", "Cu", "Cu", "Cu", "Cu", "Cu", "Cu", "Cu", "Cu", "Sc", "Sc", "Sc", "Sc", "Sc", "Sc", "Ga", "Ga", "Ga", "Ga", "Ga", "Ga", "Cu", "Cu", "Cu", "Cu", "Cu", "Cu", "Cu", "Cu", "Cu", "Cu", "Cu", "Cu"], "cartesian_positions_angstrom": [[-2.569, -5.464, -17.752], [-3.697, -8.343, -17.674], [-1.638, -2.559, -17.672], [-3.599, 1.194, -17.697], [-7.639, -0.76, -17.64], [-6.506, 2.075, -17.633], [-5.628, -4.515, -17.633], [-4.66, -1.622, -17.643], [-8.644, -3.598, -17.594], [-0.649, 0.229, -17.618], [-6.666, -7.304, -17.602], [-9.627, -6.399, -17.565], [-8.616, 1.265, -16.275], [-4.519, -6.444, -16.252], [-3.547, -3.527, -16.211], [-7.622, 3.954, -16.152], [-6.625, -2.725, -16.068], [-9.89, -1.813, -16.101], [-2.663, -0.603, -16.054], [-4.548, 2.959, -16.014], [-10.738, -4.485, -16.042], [-5.738, -9.271, -16.02], [-5.336, 0.344, -15.956], [-7.551, -5.3, -15.833], [-2.516, -5.435, -14.922], [-4.597, -1.649, -14.777], [-6.612, 2.051, -14.764], [-6.664, -7.24, -14.719], [-8.843, -3.566, -14.698], [-7.701, -0.677, -14.683], [-0.582, 0.119, -14.672], [-1.632, -2.68, -14.53], [-5.282, -4.548, -14.459], [-9.719, -6.479, -14.402], [-3.807, -8.248, -14.275], [-3.537, 1.174, -14.166], [-5.005, -6.421, -12.45], [-7.562, -4.749, -12.37], [-9.824, -2.954, -12.321], [-6.292, 2.71, -12.324], [-8.112, 4.474, -12.298], [-6.01, -8.721, -12.226], [-8.136, -7.389, -12.203], [-5.778, -2.797, -12.148], [-2.23, -5.754, -12.252], [-3.851, -1.278, -12.219], [-7.849, -1.407, -12.035], [-1.972, -2.88, -11.926], [-9.993, -4.283, -10.162], [-6.083, 1.453, -10.154], [-0.007, 0.018, -10.14], [-4.007, 0.085, -10.124], [-5.985, -9.873, -10.043], [-4.088, -5.707, -10.06], [-6.016, -4.219, -9.978], [-8.041, -5.825, -9.97], [-8.026, -0.04, -9.981], [-2.011, -4.225, -9.878], [-10.028, -2.881, -8.088], [-4.045, -1.36, -8.086], [-8.003, 4.3, -8.084], [-6.046, 2.813, -8.073], [-3.993, -7.104, -8.037], [-5.992, -8.521, -8.013], [-6.038, -2.811, -7.998], [-8.053, -1.435, -7.988], [-8.029, -7.165, -7.962], [-2.014, -2.752, -7.952], [-6.02, -4.257, -6.02], [-6.02, 1.419, -6.02], [-2.007, -4.257, -6.02], [-2.007, 1.419, -6.02], [-10.033, -4.257, -6.02], [-4.013, 0.0, -6.02], [-8.027, -5.676, -6.02], [0.0, 0.0, -6.02], [-4.013, -5.676, -6.02], [-8.027, 0.0, -6.02], [-4.013, -1.419, -4.013], [-8.027, -7.095, -4.013], [-8.027, 4.257, -4.013], [-4.013, -7.095, -4.013], [-8.027, -1.419, -4.013], [-6.02, -8.514, -4.013], [-6.02, -2.838, -4.013], [-10.033, -2.838, -4.013], [-2.007, -2.838, -4.013], [-6.02, 2.838, -4.013], [-2.007, 1.419, -2.007], [-6.02, -4.257, -2.007], [-10.033, -4.257, -2.007], [-2.007, -4.257, -2.007], [-6.02, 1.419, -2.007], [-4.013, -5.676, -2.007], [-4.013, 0.0, -2.007], [-8.027, 0.0, -2.007], [0.0, 0.0, -2.007], [-8.027, -5.676, -2.007], [-4.013, -7.095, 0.0], [-4.013, -1.419, 0.0], [-8.027, -1.419, 0.0], [-8.027, 4.257, 0.0], [-8.027, -7.095, 0.0], [-2.007, -2.838, 0.0], [-6.02, -8.514, 0.0], [-6.02, 2.838, 0.0], [-10.033, -2.838, 0.0], [-6.02, -2.838, 0.0], [-2.007, -4.257, 2.007], [-2.007, 1.419, 2.007], [-6.02, 1.419, 2.007], [-10.033, -4.257, 2.007], [-6.02, -4.257, 2.007], [0.0, 0.0, 2.007], [-4.013, -5.676, 2.007], [-8.027, -5.676, 2.007], [-8.027, 0.0, 2.007], [-4.013, 0.0, 2.007], [-8.027, 4.257, 4.013], [-4.013, -7.095, 4.013], [-8.027, -7.095, 4.013], [-8.027, -1.419, 4.013], [-4.013, -1.419, 4.013], [-10.033, -2.838, 4.013], [-2.007, -2.838, 4.013], [-6.02, -2.838, 4.013], [-6.02, 2.838, 4.013], [-6.02, -8.514, 4.013], [-10.033, -4.257, 6.02], [-2.007, -4.257, 6.02], [-6.02, -4.257, 6.02], [-6.02, 1.419, 6.02], [-2.007, 1.419, 6.02], [-8.027, 0.0, 6.02], [0.0, 0.0, 6.02], [-4.013, 0.0, 6.02], [-8.027, -5.676, 6.02], [-4.013, -5.676, 6.02], [-8.033, -1.433, 8.012], [-4.012, -1.435, 8.022], [-4.01, -7.099, 8.028], [-6.026, 2.849, 8.023], [-6.037, -8.486, 8.009], [-6.024, -2.848, 8.039], [-8.05, 4.26, 8.043], [-10.036, -2.852, 8.033], [-8.038, -7.072, 8.045], [-2.012, -2.867, 8.06], [-8.037, 0.017, 9.981], [-6.012, 1.396, 10.004], [-5.994, -4.332, 10.025], [-4.003, -0.026, 10.024], [-0.08, 0.066, 10.016], [-3.97, -5.706, 10.055], [-10.06, -4.282, 10.042], [-6.086, -9.866, 10.018], [-8.056, -5.715, 10.121], [-1.997, -4.222, 10.136], [-7.988, -1.528, 11.882], [-6.173, 2.904, 11.933], [-5.878, -2.834, 11.979], [-8.186, 4.314, 11.998], [-10.09, -2.84, 12.023], [-4.128, -7.16, 12.045], [-3.813, -1.303, 12.128], [-8.052, -7.164, 12.153], [-6.1, -8.701, 12.21], [-2.002, -3.018, 12.334], [-7.078, 1.822, 13.988], [-8.19, -0.481, 14.058], [-4.093, -5.785, 14.145], [-6.013, -4.082, 14.175], [-2.362, 0.697, 14.236], [-8.109, -5.642, 14.175], [-9.965, -4.087, 14.149], [-7.714, 5.309, 14.251], [-5.574, -1.058, 14.261], [-5.301, -7.942, 15.019], [-3.148, -2.069, 15.124], [-4.878, 1.483, 15.132], [-1.773, -4.323, 15.04], [-6.218, 3.738, 16.063], [-8.408, -2.07, 16.314], [-3.761, -9.74, 16.228], [-6.378, -5.818, 16.356], [-3.188, -6.847, 16.496], [-1.124, -1.06, 16.457], [-5.277, -3.028, 16.534], [-7.074, 0.631, 16.631], [-7.252, -8.646, 16.653], [-9.092, -4.929, 16.762], [-4.038, -0.327, 17.0], [-2.716, -2.968, 17.455], [-8.178, 2.642, 17.727], [-9.497, 0.352, 17.648], [-4.171, -4.944, 17.77], [-1.821, 0.981, 17.718], [-5.123, -7.79, 17.912], [-6.399, -1.308, 17.941], [-5.373, 1.93, 17.967], [-8.356, -6.944, 18.095], [-10.22, -3.022, 18.107], [-7.204, -3.861, 18.113], [-11.208, -5.957, 18.088], [-1.427, -1.158, 19.345], [-5.005, -2.977, 19.446], [-7.298, 0.737, 19.493], [-3.192, -6.716, 19.483], [-6.226, -5.898, 19.481], [-7.168, -8.83, 19.527], [-8.293, -2.034, 19.531], [-4.22, -9.632, 19.53], [-9.221, -4.93, 19.607], [-6.31, 3.582, 19.569], [-2.206, -3.954, 19.673], [-4.357, -0.151, 19.714], [-5.304, 1.772, 21.037], [-3.174, -2.024, 21.179], [-9.228, -0.19, 21.063], [-7.062, -3.88, 20.889], [-5.189, -7.707, 21.002], [-11.451, -5.942, 20.898], [-4.286, -4.932, 21.12], [-10.308, -2.982, 21.028], [-8.24, -6.927, 21.026], [-2.174, 0.659, 21.173], [-8.269, 2.714, 21.049], [-6.305, -1.195, 21.084], [-8.29, -2.132, 22.554], [-6.289, -5.857, 22.553], [-4.218, -9.655, 22.558], [-6.287, 3.647, 22.584], [-4.301, -0.145, 22.592], [-2.22, -3.992, 22.609], [-7.228, -8.705, 22.562], [-1.191, -1.156, 22.644], [-7.254, 0.793, 22.576], [-5.243, -3.022, 22.574], [-3.238, -6.813, 22.585], [-9.262, -4.94, 22.541], [-6.314, -1.172, 24.0], [-4.294, -4.888, 24.077], [-10.25, -3.115, 24.077], [-8.263, -6.814, 24.047], [-2.241, 0.79, 24.049], [-8.235, 2.631, 24.157], [-5.288, -7.767, 24.135], [-11.278, -5.857, 24.198], [-5.225, 1.796, 24.117], [-3.247, -2.06, 24.095], [-9.142, -0.158, 24.145], [-7.271, -3.997, 24.147]]}}, {"contact_face": "(111)", "contact_strains_percent": [6.9, 4.7], "area_angstrom2": 91.1, "formula": "Cu39Ga20Ge97Sc28", "electron_barrier_eV": 0.45, "hole_barrier_eV": 0.2, "interface_energy_J_per_m2": 0.04, "rough_electron_barriers_at_the_semiconductors_upper_and_lower_faces_from_the_field_in_its_middle_eV": [0.33, 0.57], "depth_of_the_deepest_atom_whose_bonding_differs_from_the_bulks_angstrom": 4.0, "k_mesh": [4, 2, 1], "largest_force_eV_per_angstrom": 0.106, "relaxation_settled": true, "thickest_mixed_layer_angstrom": 2.9, "contact_atoms": 87, "contact_atoms_over_3.6_angstrom_from_the_semiconductors": 53, "structure_from_the_learned_potential": {"lattice_angstrom": [[-8.027, 0.0, 0.0], [-4.013, -11.351, 0.0], [2.78, 0.388, 39.361]], "species": ["Cu", "Cu", "Cu", "Cu", "Cu", "Ga", "Ga", "Ga", "Ga", "Ga", "Cu", "Cu", "Cu", "Cu", "Cu", "Sc", "Sc", "Sc", "Sc", "Ge", "Sc", "Sc", "Ge", "Ge", "Ge", "Sc", "Ge", "Ge", "Ge", "Ge", "Ge", "Ge", "Ge", "Ge", "Ge", "Ge", "Ge", "Ge", "Ge", "Ge", "Ge", "Ge", "Ge", "Ge", "Ge", "Ge", "Ge", "Ge", "Ge", "Ge", "Ge", "Ge", "Ge", "Ge", "Ge", "Ge", "Ge", "Ge", "Ge", "Ge", "Ge", "Ge", "Ge", "Ge", "Ge", "Ge", "Ge", "Ge", "Ge", "Ge", "Ge", "Ge", "Ge", "Ge", "Ge", "Ge", "Ge", "Ge", "Ge", "Ge", "Ge", "Ge", "Ge", "Ge", "Ge", "Ge", "Ge", "Ge", "Ge", "Ge", "Ge", "Ge", "Ge", "Ge", "Ge", "Ge", "Ge", "Ge", "Ge", "Ge", "Ge", "Ge", "Ge", "Ge", "Ge", "Ge", "Ge", "Ge", "Ge", "Ge", "Ge", "Ge", "Ge", "Ge", "Sc", "Sc", "Ge", "Cu", "Ge", "Ge", "Sc", "Cu", "Sc", "Sc", "Sc", "Ge", "Cu", "Ge", "Cu", "Ga", "Ga", "Ga", "Ga", "Ga", "Cu", "Cu", "Cu", "Cu", "Cu", "Sc", "Sc", "Sc", "Sc", "Sc", "Cu", "Cu", "Cu", "Cu", "Cu", "Ga", "Ga", "Ga", "Ga", "Ga", "Cu", "Cu", "Cu", "Cu", "Cu", "Sc", "Sc", "Sc", "Sc", "Sc", "Cu", "Cu", "Cu", "Cu", "Cu", "Ga", "Ga", "Ga", "Ga", "Ga", "Cu", "Cu", "Cu", "Cu", "Cu", "Sc", "Sc", "Sc", "Sc", "Sc"], "cartesian_positions_angstrom": [[-9.648, -10.323, -16.934], [-4.735, -3.074, -15.787], [-8.856, -5.306, -15.676], [-1.473, -0.322, -15.566], [-4.748, -7.771, -15.689], [-3.411, -9.961, -15.155], [-7.487, -7.477, -15.088], [-3.34, -5.354, -15.035], [-3.852, -0.927, -15.039], [-7.387, -3.342, -14.683], [-5.868, -9.52, -14.319], [-2.67, -7.762, -14.172], [-1.651, -2.475, -14.102], [-7.712, -0.856, -13.964], [-7.073, -5.456, -13.65], [-8.768, -9.715, -13.925], [-9.713, -5.345, -12.833], [-4.781, -3.433, -13.12], [-4.799, -6.831, -12.93], [-5.483, -0.745, -12.724], [-2.605, -0.369, -12.487], [-3.636, -10.099, -12.341], [-7.7, -7.025, -11.941], [-6.225, -8.985, -12.039], [-2.404, -2.886, -11.835], [-7.696, -2.42, -11.823], [-10.075, -7.976, -11.844], [-5.896, -4.039, -10.296], [-3.962, -5.729, -10.389], [-0.014, -0.163, -10.072], [-4.155, -0.142, -10.172], [-10.03, -9.834, -9.991], [-7.797, -5.603, -9.931], [-1.931, -4.348, -9.931], [-6.082, -10.126, -9.878], [-5.976, -2.903, -8.077], [-4.033, -6.995, -8.158], [-7.983, -1.472, -8.0], [-8.009, -7.105, -7.996], [-2.027, -2.818, -8.006], [-4.057, -1.405, -8.051], [-10.08, -8.444, -7.991], [-5.992, -8.5, -8.016], [-10.033, -9.932, -6.02], [-6.02, -9.932, -6.02], [-6.02, -4.257, -6.02], [-2.007, -4.257, -6.02], [-8.027, -5.676, -6.02], [-4.013, -5.676, -6.02], [-8.027, -11.351, -6.02], [-4.013, -11.351, -6.02], [-8.027, -7.095, -4.013], [-4.013, -7.095, -4.013], [-4.013, -1.419, -4.013], [-8.027, -1.419, -4.013], [-6.02, -2.838, -4.013], [-2.007, -2.838, -4.013], [-6.02, -8.514, -4.013], [-10.033, -8.514, -4.013], [-6.02, -4.257, -2.007], [-2.007, -4.257, -2.007], [-6.02, -9.932, -2.007], [-10.033, -9.932, -2.007], [-8.027, -11.351, -2.007], [-4.013, -11.351, -2.007], [-4.013, -5.676, -2.007], [-8.027, -5.676, -2.007], [-4.013, -1.419, 0.0], [-8.027, -1.419, 0.0], [-4.013, -7.095, 0.0], [-8.027, -7.095, 0.0], [-6.02, -8.514, 0.0], [-10.033, -8.514, 0.0], [-2.007, -2.838, 0.0], [-6.02, -2.838, 0.0], [-6.02, -9.932, 2.007], [-10.033, -9.932, 2.007], [-2.007, -4.257, 2.007], [-6.02, -4.257, 2.007], [-4.013, -5.676, 2.007], [-8.027, -5.676, 2.007], [-4.013, -11.351, 2.007], [-8.027, -11.351, 2.007], [-4.013, -7.095, 4.013], [-8.027, -7.095, 4.013], [-8.027, -1.419, 4.013], [-4.013, -1.419, 4.013], [-2.007, -2.838, 4.013], [-6.02, -2.838, 4.013], [-10.033, -8.514, 4.013], [-6.02, -8.514, 4.013], [-2.007, -4.257, 6.02], [-6.02, -4.257, 6.02], [-10.033, -9.932, 6.02], [-6.02, -9.932, 6.02], [-4.013, -11.351, 6.02], [-8.027, -11.351, 6.02], [-8.027, -5.676, 6.02], [-4.013, -5.676, 6.02], [-2.112, -2.798, 7.92], [-4.159, -1.487, 7.964], [-8.075, -1.466, 8.007], [-9.945, -8.49, 8.076], [-7.877, -6.997, 8.082], [-5.93, -8.544, 8.073], [-4.002, -7.003, 8.129], [-6.22, -3.093, 8.186], [-7.313, -5.086, 9.748], [-2.321, -4.184, 9.908], [-3.764, -0.097, 9.951], [-4.676, -5.449, 10.065], [-9.72, -9.871, 10.18], [-0.255, -0.47, 10.271], [-5.831, -9.955, 10.114], [-9.681, -6.838, 10.38], [-5.921, -1.694, 10.632], [-1.999, -2.058, 11.321], [-8.606, -4.217, 11.666], [-4.02, -7.157, 11.863], [-8.215, -8.433, 12.104], [-6.672, -6.079, 12.38], [-5.802, -8.884, 12.216], [-3.54, -4.256, 12.528], [-11.182, -9.729, 12.43], [-7.552, -11.2, 12.765], [-6.421, -3.374, 12.889], [-9.813, -6.712, 13.213], [-6.21, -0.877, 13.248], [-1.99, -2.19, 13.68], [-4.963, -11.287, 14.193], [-8.89, -4.438, 14.078], [-4.314, -1.989, 14.619], [-4.275, -6.409, 14.275], [-9.112, -8.954, 14.409], [-7.646, -2.195, 14.878], [-7.764, -6.527, 14.95], [-3.46, -8.801, 15.113], [-3.137, -4.154, 15.269], [-7.347, -11.026, 15.552], [-1.915, -1.924, 16.344], [-10.178, -11.246, 15.861], [-6.226, -8.705, 14.955], [-10.126, -6.566, 16.128], [-5.912, -4.458, 15.554], [-8.554, -8.956, 16.75], [-4.878, -7.061, 16.534], [-8.454, -4.315, 16.472], [-4.712, -2.278, 17.015], [-4.84, -10.513, 16.514], [-7.782, -11.378, 17.926], [-3.176, -8.97, 17.629], [-7.397, -6.632, 17.419], [-3.515, -4.408, 17.78], [-7.261, -2.216, 17.508], [-2.484, -2.074, 18.911], [-10.321, -11.307, 18.603], [-6.263, -8.911, 17.918], [-10.094, -6.855, 18.754], [-6.154, -4.451, 18.308], [-8.864, -4.44, 19.103], [-5.078, -2.251, 19.69], [-4.969, -11.093, 19.16], [-8.739, -9.101, 19.447], [-4.791, -6.767, 19.1], [-7.408, -11.314, 20.386], [-3.339, -9.032, 20.094], [-7.55, -6.671, 19.932], [-3.424, -4.8, 20.334], [-7.968, -2.04, 19.974], [-2.248, -2.805, 21.191], [-10.676, -11.483, 21.15], [-6.037, -8.748, 20.505], [-10.21, -7.008, 21.199], [-6.34, -4.699, 20.869], [-8.76, -4.921, 21.796], [-4.763, -3.307, 22.115], [-5.31, -11.924, 21.831], [-9.529, -9.466, 21.997], [-4.817, -6.58, 21.757], [-7.391, -7.232, 22.606], [-3.16, -5.01, 23.183], [-7.4, -2.575, 22.654], [-8.062, -12.196, 22.861], [-4.208, -9.298, 22.598]]}, "structure_relaxed_in_r2scan": {"lattice_angstrom": [[-8.027, 0.0, 0.0], [-4.013, -11.351, 0.0], [2.748, 0.372, 39.359]], "species": ["Cu", "Cu", "Cu", "Cu", "Cu", "Ga", "Ga", "Ga", "Ga", "Ga", "Cu", "Cu", "Cu", "Cu", "Cu", "Sc", "Sc", "Sc", "Sc", "Ge", "Sc", "Sc", "Ge", "Ge", "Ge", "Sc", "Ge", "Ge", "Ge", "Ge", "Ge", "Ge", "Ge", "Ge", "Ge", "Ge", "Ge", "Ge", "Ge", "Ge", "Ge", "Ge", "Ge", "Ge", "Ge", "Ge", "Ge", "Ge", "Ge", "Ge", "Ge", "Ge", "Ge", "Ge", "Ge", "Ge", "Ge", "Ge", "Ge", "Ge", "Ge", "Ge", "Ge", "Ge", "Ge", "Ge", "Ge", "Ge", "Ge", "Ge", "Ge", "Ge", "Ge", "Ge", "Ge", "Ge", "Ge", "Ge", "Ge", "Ge", "Ge", "Ge", "Ge", "Ge", "Ge", "Ge", "Ge", "Ge", "Ge", "Ge", "Ge", "Ge", "Ge", "Ge", "Ge", "Ge", "Ge", "Ge", "Ge", "Ge", "Ge", "Ge", "Ge", "Ge", "Ge", "Ge", "Ge", "Ge", "Ge", "Ge", "Ge", "Ge", "Ge", "Ge", "Sc", "Sc", "Ge", "Cu", "Ge", "Ge", "Sc", "Cu", "Sc", "Sc", "Sc", "Ge", "Cu", "Ge", "Cu", "Ga", "Ga", "Ga", "Ga", "Ga", "Cu", "Cu", "Cu", "Cu", "Cu", "Sc", "Sc", "Sc", "Sc", "Sc", "Cu", "Cu", "Cu", "Cu", "Cu", "Ga", "Ga", "Ga", "Ga", "Ga", "Cu", "Cu", "Cu", "Cu", "Cu", "Sc", "Sc", "Sc", "Sc", "Sc", "Cu", "Cu", "Cu", "Cu", "Cu", "Ga", "Ga", "Ga", "Ga", "Ga", "Cu", "Cu", "Cu", "Cu", "Cu", "Sc", "Sc", "Sc", "Sc", "Sc"], "cartesian_positions_angstrom": [[-9.614, -10.291, -16.909], [-4.669, -3.099, -15.743], [-8.835, -5.294, -15.67], [-1.49, -0.318, -15.572], [-4.74, -7.77, -15.697], [-3.429, -9.935, -15.175], [-7.45, -7.454, -15.101], [-3.315, -5.335, -14.986], [-3.834, -0.928, -15.058], [-7.365, -3.341, -14.675], [-5.904, -9.51, -14.297], [-2.659, -7.745, -14.168], [-1.649, -2.535, -14.084], [-7.831, -0.858, -13.953], [-7.114, -5.453, -13.636], [-8.789, -9.742, -14.039], [-9.773, -5.38, -12.673], [-4.779, -3.478, -13.048], [-4.828, -6.834, -12.982], [-5.49, -0.784, -12.826], [-2.571, -0.377, -12.518], [-3.599, -10.119, -12.39], [-7.682, -7.071, -11.937], [-6.165, -8.968, -11.998], [-2.396, -2.86, -11.802], [-7.686, -2.405, -11.833], [-9.988, -8.097, -11.876], [-5.9, -4.009, -10.249], [-4.042, -5.715, -10.378], [0.002, -0.162, -10.072], [-4.133, -0.143, -10.172], [-10.016, -9.843, -9.972], [-7.793, -5.606, -9.937], [-1.967, -4.382, -9.922], [-6.064, -10.133, -9.849], [-5.984, -2.887, -8.051], [-4.049, -6.996, -8.16], [-7.975, -1.461, -7.989], [-8.026, -7.107, -8.002], [-2.014, -2.818, -8.014], [-4.047, -1.403, -8.054], [-10.092, -8.446, -7.993], [-6.0, -8.495, -8.006], [-10.033, -9.932, -6.02], [-6.02, -9.932, -6.02], [-6.02, -4.257, -6.02], [-2.007, -4.257, -6.02], [-8.027, -5.676, -6.02], [-4.013, -5.676, -6.02], [-8.027, -11.351, -6.02], [-4.013, -11.351, -6.02], [-8.027, -7.095, -4.013], [-4.013, -7.095, -4.013], [-4.013, -1.419, -4.013], [-8.027, -1.419, -4.013], [-6.02, -2.838, -4.013], [-2.007, -2.838, -4.013], [-6.02, -8.514, -4.013], [-10.033, -8.514, -4.013], [-6.02, -4.257, -2.007], [-2.007, -4.257, -2.007], [-6.02, -9.932, -2.007], [-10.033, -9.932, -2.007], [-8.027, -11.351, -2.007], [-4.013, -11.351, -2.007], [-4.013, -5.676, -2.007], [-8.027, -5.676, -2.007], [-4.013, -1.419, 0.0], [-8.027, -1.419, 0.0], [-4.013, -7.095, 0.0], [-8.027, -7.095, 0.0], [-6.02, -8.514, 0.0], [-10.033, -8.514, 0.0], [-2.007, -2.838, 0.0], [-6.02, -2.838, 0.0], [-6.02, -9.932, 2.007], [-10.033, -9.932, 2.007], [-2.007, -4.257, 2.007], [-6.02, -4.257, 2.007], [-4.013, -5.676, 2.007], [-8.027, -5.676, 2.007], [-4.013, -11.351, 2.007], [-8.027, -11.351, 2.007], [-4.013, -7.095, 4.013], [-8.027, -7.095, 4.013], [-8.027, -1.419, 4.013], [-4.013, -1.419, 4.013], [-2.007, -2.838, 4.013], [-6.02, -2.838, 4.013], [-10.033, -8.514, 4.013], [-6.02, -8.514, 4.013], [-2.007, -4.257, 6.02], [-6.02, -4.257, 6.02], [-10.033, -9.932, 6.02], [-6.02, -9.932, 6.02], [-4.013, -11.351, 6.02], [-8.027, -11.351, 6.02], [-8.027, -5.676, 6.02], [-4.013, -5.676, 6.02], [-2.102, -2.798, 7.923], [-4.144, -1.47, 7.971], [-8.066, -1.464, 8.027], [-9.921, -8.497, 8.082], [-7.865, -6.991, 8.088], [-5.925, -8.565, 8.077], [-4.009, -7.017, 8.11], [-6.213, -3.102, 8.19], [-7.277, -5.081, 9.713], [-2.373, -4.156, 9.917], [-3.705, -0.044, 9.924], [-4.657, -5.51, 10.054], [-9.68, -9.846, 10.231], [-0.321, -0.617, 10.357], [-5.744, -9.98, 10.121], [-9.748, -6.867, 10.359], [-5.871, -1.546, 10.592], [-2.13, -2.071, 11.346], [-8.635, -4.339, 11.6], [-4.05, -7.187, 11.934], [-8.254, -8.431, 12.046], [-6.69, -6.097, 12.447], [-5.868, -8.833, 12.168], [-3.561, -4.251, 12.529], [-11.298, -9.829, 12.37], [-7.557, -11.176, 12.743], [-6.402, -3.356, 12.831], [-9.778, -6.676, 13.182], [-6.18, -0.885, 13.254], [-2.009, -2.21, 13.692], [-5.002, -11.316, 14.217], [-8.853, -4.426, 14.02], [-4.297, -1.967, 14.626], [-4.23, -6.355, 14.303], [-9.134, -8.948, 14.352], [-7.657, -2.197, 14.839], [-7.761, -6.51, 14.99], [-3.447, -8.771, 15.13], [-3.084, -4.125, 15.256], [-7.354, -11.003, 15.553], [-1.896, -1.888, 16.351], [-10.189, -11.227, 15.854], [-6.194, -8.694, 14.927], [-10.128, -6.553, 16.142], [-5.912, -4.407, 15.547], [-8.553, -8.934, 16.683], [-4.899, -7.06, 16.532], [-8.476, -4.297, 16.431], [-4.686, -2.208, 17.029], [-4.848, -10.505, 16.505], [-7.753, -11.347, 17.942], [-3.184, -8.969, 17.617], [-7.406, -6.625, 17.439], [-3.542, -4.409, 17.742], [-7.241, -2.228, 17.499], [-2.482, -2.083, 18.924], [-10.329, -11.337, 18.585], [-6.286, -8.911, 17.89], [-10.107, -6.855, 18.772], [-6.144, -4.442, 18.308], [-8.857, -4.436, 19.106], [-5.056, -2.241, 19.697], [-4.961, -11.101, 19.152], [-8.755, -9.102, 19.419], [-4.791, -6.778, 19.09], [-7.4, -11.296, 20.407], [-3.325, -9.061, 20.086], [-7.567, -6.67, 19.94], [-3.475, -4.765, 20.296], [-7.943, -2.046, 19.964], [-2.227, -2.804, 21.207], [-10.658, -11.471, 21.15], [-6.063, -8.768, 20.499], [-10.21, -6.988, 21.195], [-6.317, -4.709, 20.865], [-8.74, -4.91, 21.832], [-4.779, -3.259, 22.127], [-5.309, -11.928, 21.824], [-9.533, -9.443, 21.977], [-4.814, -6.588, 21.753], [-7.395, -7.236, 22.595], [-3.18, -4.996, 23.13], [-7.387, -2.57, 22.655], [-8.01, -12.19, 22.928], [-4.207, -9.299, 22.578]]}}], "notes_on_the_results": {"notes": ["at hole barriers under 0.02 eV the Fermi level is inside r²SCAN's own valence band, whose holes may hold the barrier up", "in 1 of its 2 cells the two crystals have mixed, so the interface isn't abrupt: the barrier there is that of the mixed layer found, and not of the contact's own crystal and face, and the interface energy includes the heat of that reaction, as far as this thin cell and short search let it go", "the search could add or remove atoms at the chemical potentials given, as if from a reservoir, and the interface energy includes what that gained; had the two crystals been their only source, with pure elements left over, the same cells would give 0.81 J/m², or less if those elements reacted in turn"]}, "run_times": ["structure search with the learned potential PET-MAD, 3 runs (184 to 252 atoms): 640 to 895 s each on 16 vCPUs (AMD EPYC, Intel Xeon).", "r²SCAN relaxation in our DFT code, 2 runs (184 to 252 atoms): 339 to 707 s each on 60 vCPUs (AMD EPYC, Intel Xeon).", "r²SCAN single point in our DFT code (252 atoms): 949 s on 60 vCPUs (AMD EPYC).", "r²SCAN single point in our DFT code (184 atoms): 291 s on 60 vCPUs (Intel Xeon)."]}